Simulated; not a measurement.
{"compound": "Ru(tfac)2(CO)2", "formula": "C12H8F6O6Ru", "g_per_mol": 463.3, "ligands_with_charges_guessed_from_their_bond_lengths": {"tfac": "CC(=O)C=C([O-])C(F)(F)F, bound by 2 O", "CO": "[C-]#[O+], bound by 1 C"}, "crystal": "The start is a measured structure (at 295 K, Lai et al., 2003, doi:10.1039/b300517h; COD 7204598). Some of its sites were disordered, and only one of each was kept. As it's used here, it's in P-1 and is made of molecules, with 2 C12H8F6O6Ru in a primitive cell.", "method": "Plane-wave PAW DFT in VASP 6.6.1, at 520 eV, without spin–orbit coupling. rev-vdW-DF2 relaxed the crystal, with its cell and in its starting symmetry unless a mode at Γ proved clearly unstable, and the free molecule. r²SCAN-D4, r²SCAN+rVV10 and, in all but the dearest crystals, PBE0-D4 are single points on those structures. The compound is taken to stay this crystal and to evaporate whole: melting, other crystal forms, the loss of a ligand and decomposition weren't calculated, so a value doesn't show that it can be sublimed. Each molecule is in a cube that keeps it over 9 Å from its images, with a dipole correction. The crystal's k-mesh is 2×2×2 for its energies, in a primitive cell of 7.6×9.3×11.9 Å. PBE0's exact exchange is cut off at 7 Å in both phases. No larger or smaller molecule was tried in the vapour. Every method shares rev-vdW-DF2's harmonic vibrations. The crystal has no thermal expansion or disorder, which overstates the entropy of sublimation and the pressure. The gas is ideal, with one conformer and any mirror image. Above its melting point the real pressure is the liquid's, which is lower. The vibrations come from finite differences, of 0.007 Å in the gas and 0.015 Å in the crystal, in a cell of 132 atoms at one k-point, with Phonopy and no dipole–dipole correction. Imaginary modes count as real, and none as under 8 cm⁻¹. By our own approximation, each group that can turn has a weak further spring, so that its entropy tends to a free rotor's and doesn't grow without limit.", "known_errors": ["In a check against measurements, rev-vdW-DF2 met our marks for enthalpies and temperatures, but missed our mark for changes between like compounds. They're mostly halides, carbonyls, cyclopentadienyls and β-diketonates, with no amide or alkoxide. Some vibrations, single points and gases' shapes were redone after its first scores.", "On 69 measured crystals the enthalpy's mean error was 13% in rev-vdW-DF2, 13% in r²SCAN-D4, 19% in r²SCAN+rVV10 and 11% in PBE0-D4, with biases of +8%, +3%, +17% and +3%. Part of that is the measurements', as two of one compound differ by 13% on average, in the 39 that have several. In rev-vdW-DF2 the change between 92 like pairs was off by 14 kJ/mol (81% of its mean size), with the right sign in 40 of the 53 changes of 10 kJ/mol or more.", "On 29, the kelvins at which a measured pressure is reached were off by 8%, 12%, 8% and 12%, in that order of methods, and the pressures by a mean 1.0, 1.6, 1.0 and 1.7 powers of ten. For the 16 metal-organics, hypothetical packings included, log10 of the calculated pressure over the measured one averaged +1.2, +1.9, +0.1 and +2.4, and 9 M(acac)3's entropies of sublimation were 12 to 20% too high, which r²SCAN+rVV10's high enthalpies offset.", "Hypothetical packings were off by 24% in 25 enthalpies and 15% in 6 temperatures, in rev-vdW-DF2. The worst temperature, ZrBr4's, was off by -44%.", "A second DFT program, our DFT code, repeated 44 early crystals' static energies on the same structures. It differed by a mean 1.5% in r²SCAN+rVV10, but was always lower in rev-vdW-DF2: by 4 to 7% for compounds with carbon, and by up to 18% for halides.", "In small crystals, 680 eV (six tested) or finer grids (five) moved the static energies by 0.6% at most. Another 3 Å on the least vacuum and the mesh's least repeat (eleven) moved them by up to 0.3%, or 2% in SbI3. A larger cell for the vibrations moved six crystals' entropies by up to 1.6%, and their lowest optical modes by up to 7%, but in 39 whose first cell had forces of over 0.04 eV/Å it moved the entropy by up to 6%, and in 17 of those a low mode by 10 to 58%. ", "For a random 30 early molecules of over 35 atoms, a longer search of the gas's shapes, from another seed, gained at most 0.6 kJ/mol (0.3% of the static energy). "], "spin": {"net_unpaired_electrons": "0", "about": "No other spin of the crystal's own molecule was calculated."}, "sublimation": [{"change": "Ru(tfac)2(CO)2, crystal → Ru(tfac)2(CO)2, gas", "static_energy_kJ_per_mol": {"rev-vdW-DF2": 104.9, "r²SCAN-D4": 104.0, "r²SCAN+rVV10": 121.1, "PBE0-D4": 98.0, "range": "23.1 kJ/mol, 22% of their mean size"}, "enthalpy_at_298_K_kJ_per_mol": {"rev-vdW-DF2": 100.0, "r²SCAN-D4": 99.1, "r²SCAN+rVV10": 116.2, "PBE0-D4": 93.1, "range": "23.1 kJ/mol, 23% of their mean size"}, "entropy_at_298_K_and_1_bar_J_per_mol_K": 243, "zero_point_change_kJ_per_mol": -2.9}], "vapour_pressure_over_the_crystal": {"°C": [25, 75, 125], "log10_Pa": {"r²SCAN-D4": [0.3, 2.8, 4.6], "r²SCAN+rVV10": [0.2, 2.4], "PBE0-D4": [1.4, 3.7, 5.4]}, "K_at_which_it_is_133_Pa_(1_Torr)": {"rev-vdW-DF2": 336, "r²SCAN-D4": 333, "r²SCAN+rVV10": 391, "PBE0-D4": 313, "range": "78 K, 23% of their mean size"}}, "parts_of_the_first_static_energy_kJ_per_mol": {"parting_the_rigid_molecules_in_rev-vdW-DF2": 109.3, "their_relaxing_in_the_gas_in_rev-vdW-DF2": -4.3, "the_D4_term_of_r²SCAN-D4": 63.9, "the_D4_term_of_PBE0-D4": 107.2}, "in_rev-vdW-DF2": {"mean_bonds_Å": {"measured": {"Ru–C": 1.875, "Ru–O": 2.053}, "relaxed_crystal": {"Ru–C": 1.867, "Ru–O": 2.066}, "gas": {"Ru–C": 1.868, "Ru–O": 2.062}}, "crystal": {"density_g_per_cm3": 1.958, "short_contacts_between_molecules_Å": {"F···H": 2.35, "O···H": 2.48, "O···C": 3.18, "Ru···C": 4.33}, "lowest_optical_modes_at_Γ_cm-1": "16 21 24 29 29 34 37 40 41 45 48 50", "space_group": "P-1", "hall_symbol": "-P 1", "cell_Å_and_degrees": [7.63, 9.275, 11.873, 75.392, 82.326, 75.695], "fractional_sites": "Ru 0.8257 0.6420 0.8211; F 0.6732 0.2462 0.7994; F 0.4650 0.1184 0.8827; F 0.5279 0.1596 0.6928; F 0.8549 0.8604 0.3605; F 0.0793 0.8632 0.4574; F 0.0674 0.6520 0.4102; O 0.6419 0.5736 0.0646; O 0.0330 0.3128 0.8510; O 0.0441 0.6983 0.8701; O 0.6058 0.6051 0.7592; O 0.6786 0.8667 0.7944; O 0.9393 0.7122 0.6531; C 0.7177 0.5970 0.9729; C 0.9521 0.4390 0.8385; C 0.9114 0.9665 0.8485; C 0.6884 0.6961 0.5557; C 0.0536 0.8343 0.8708; C 0.5744 0.6369 0.6512; C 0.7427 0.9730 0.8140; C 0.8551 0.7267 0.5629; C 0.2346 0.8498 0.8962; C 0.3985 0.6074 0.6293; C 0.6031 0.1260 0.7969; C 0.9640 0.7779 0.4472; H 0.9401 0.0729 0.8557; H 0.6422 0.7176 0.4690; H 0.2949 0.7516 0.9639; H 0.2247 0.9570 0.9225; H 0.3282 0.8495 0.8168; H 0.3837 0.4941 0.6814; H 0.3886 0.6157 0.5364; H 0.2838 0.6914 0.6591"}, "gas": {"Ru(tfac)2(CO)2": {"search": "The learned potential OrbMol-v2 relaxed 24 shaken starts, with any groups turned, and no other isomer tried. DFT relaxed the shape that it has in the crystal's start, and the potential's lowest. They ended within 0.3 kJ/mol.", "ligand_atoms_at_bonding_distance": "Ru has 2 C and 4 O", "dipole_D": 0.58, "symmetry_within_0.3_Å": {"symmetry_number": 2, "is_chiral": true}, "lowest_modes_cm-1": "17 18 19 40 44 45 45 49 64 80 86 109", "structure_Å": "Ru 0.128 1.009 -0.890; F 3.090 -2.599 1.772; F 2.953 -2.823 -0.408; F 1.196 -3.217 0.852; F -3.621 -1.606 1.936; F -1.734 -1.040 2.901; F -3.248 0.492 2.463; O 2.096 1.692 -3.088; O -1.436 3.528 -1.513; O 1.234 1.985 0.540; O -1.000 -0.128 -2.177; O 1.025 -0.805 -0.455; O -1.063 0.499 0.724; C 1.338 1.432 -2.249; C -0.833 2.565 -1.274; C 2.317 0.016 1.408; C -2.449 -1.056 -0.492; C 2.001 1.396 1.381; C -1.940 -0.915 -1.805; C 1.831 -0.943 0.531; C -1.998 -0.373 0.629; C 2.577 2.295 2.440; C -2.511 -1.771 -2.902; C 2.277 -2.404 0.697; C -2.662 -0.642 1.988; H 2.995 -0.320 2.189; H -3.259 -1.767 -0.349; H 2.730 3.303 2.035; H 3.517 1.899 2.845; H 1.852 2.373 3.267; H -2.469 -1.235 -3.858; H -3.540 -2.082 -2.684; H -1.890 -2.678 -2.998"}}}, "run_times": ["r²SCAN single point on a molecule, to choose its spin, in VASP (33 atoms): 68 s on 16 vCPUs (AMD EPYC).", "rev-vdW-DF2 relaxation of a crystal and its cell in VASP (66 atoms): 2,414 s on 16 vCPUs (Intel Xeon).", "rev-vdW-DF2 force constants of a crystal by finite differences in VASP, 3 runs (132 atoms): 4,268 to 6,379 s each on 16 vCPUs (AMD EPYC).", "phonons and free energies from the force constants, in Phonopy (66 atoms): 5 s on 4 vCPUs (AMD EPYC).", "single points on a crystal, up to r²SCAN+rVV10, in VASP (66 atoms): 474 s on 16 vCPUs (AMD EPYC).", "single points on a crystal, up to PBE0, in VASP (66 atoms): 8,273 s on 16 vCPUs (AMD EPYC).", "rev-vdW-DF2 single point on a molecule in its crystal's shape, in VASP (33 atoms): 139 s on 16 vCPUs (AMD EPYC).", "a search of a molecule's shapes, with the learned potential OrbMol-v2 (33 atoms): 106 s on 8 vCPUs (AMD EPYC).", "rev-vdW-DF2 relaxation of a molecule in VASP, 2 runs (33 atoms): 1,399 to 3,502 s each on 16 vCPUs (AMD EPYC).", "rev-vdW-DF2 force constants of a molecule by finite differences in VASP, 2 runs (33 atoms): 2,303 to 3,805 s each on 16 vCPUs (Intel Xeon).", "single points on a molecule, up to r²SCAN+rVV10, in VASP (33 atoms): 430 s on 16 vCPUs (AMD EPYC).", "single points on a molecule, up to PBE0, in VASP (33 atoms): 266 s on 16 vCPUs (AMD EPYC)."]}